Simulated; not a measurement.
{"formula": "Na3MoO3N", "space_group": "Pmn2_1", "property": "second-order optical susceptibility", "method": {"name": "r²SCAN perturbation theory to third order, for the electrons at low frequency with the ions held", "program": "The DFT code, with our own scripts for the figures over directions", "known_error": "In our tests on 17 crystals with gaps over 1.5 eV in r²SCAN, a main entry was typically 15% from the one measured with infrared light and at worst 3 times it, in NaNO₂, and small entries were far rougher."}, "notes": ["The response has local fields but no excitons, and keeps r²SCAN's own gap, which is about 4.2 eV on its k-mesh, though a mesh can miss the band edges.", "d is half of χ⁽²⁾, in Voigt's notation with x, y and z along a, b and c. Symmetry, and Kleinman's at low frequency, gives the entries that aren't listed, and all change sign in the inverted crystal.", "A powder's d is Kurtz and Perry's root mean square over orientations, which ignores phase matching. The largest d is a size, without its sign.", "The remaining notes are on the crystal's structure and ground state.", "In a wide-gap oxide of Ti, V, Nb, Ta, Mo or W, the gap in r²SCAN is typically 0 to 15% below the measured edge of absorption, by our tests."], "values": {"powder_d_pm_per_V": 3.1, "largest_d_with_pump_and_harmonic_polarised_alike_pm_per_V": 5.28, "light_polarised_for_that_d": "along c", "d_pm_per_V": {"d33": 5.28, "d32": 1.72, "d31": 1.47}, "refractive_indices_for_light_polarised": {"along a": 1.626, "along b": 1.61, "along c": 1.722}, "miller_ratio_pm_per_V": 0.595}, "structure": {"cell": {"a": 7.281, "b": 6.204, "c": 5.554}, "sites": [["Na", "2a", 0, 0.1697, 0], ["Na", "4b", 0.2433, 0.329, 0.4977], ["Mo", "2a", 0, 0.8282, 0.4869], ["O", "2a", 0, 0.1101, 0.585], ["O", "4b", 0.208, 0.6875, 0.5868], ["N", "2a", 0, 0.8251, 0.1758]], "relaxed_in": "r²SCAN", "starting_structure": "a measured one from the Crystallography Open Database"}, "ground_state": {"method": "r²SCAN", "program": "dft", "energy_above_hull_meV_per_atom": 0, "magnetic_order": "none"}, "notes_on_the_results": {"notes": ["Miller's ratio is the powder's d over the cube of the mean linear susceptibility. The run bounds its own numerical error at 0.01 pm/V in an entry of d."]}, "run_times": {"this_property": ["r²SCAN DFPT Raman tensors and χ⁽²⁾ with their ground state (16 atoms, 3×3×3 k-mesh, 36-point k-mesh for the density and further k-points of its own for the field's response): 41 s on 16 vCPUs (Intel Xeon)."]}}